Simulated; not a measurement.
{"formula": "C11H14Cl2N2Sn", "space_group": "P-1", "property": "Mössbauer parameters", "of": {"nucleus": "119Sn"}, "method": {"name": "r²SCAN+rVV10", "program": "dft", "known_error": "In our tests its isomer shifts missed 27 measured ones by 0.12 mm/s on average, and its splittings were typically a quarter off, and too large for tin(II)."}, "notes": ["The parameters are for atoms at rest. Velocities are for the γ ray of 23.87 keV. The splitting has the sign of eQVzz, for the excited level's tabulated quadrupole moment Q of −132 mb (Stone, IAEA, INDC(NDS)-0833, 2021).", "The isomer shift is against CaSnO₃ or SnO₂, from the density at the nucleus by a straight line that is fitted to the measured shifts of 27 sites. How well it ranks similar crystals hasn't been tested.", "Spin–orbit coupling is left out, which can move the gradients at and beside Sn. In our tests it moved some heavy elements' by next to nothing, and Bi's in Bi₂Se₃ by over half.", "The remaining notes are on the crystal's structure and ground state.", "In a crystal of molecules, the gap in r²SCAN+rVV10 was typically 35 to 45% narrower than by G₀W₀ in our tests."], "values": {"sites": {"Sn": {"isomer_shift_mm_per_s": 1.41, "quadrupole_splitting_mm_per_s": 4.1, "Vzz_1e21_V_per_m2": -49.4, "asymmetry": 0.07, "Vzz_axis": "towards a neighbouring C"}}}, "structure": {"cell": {"a": 6.989, "b": 9.461, "c": 10.536, "alpha": 73.21, "beta": 89.84, "gamma": 77.73}, "sites": [["N", "2i", 0.0821, 0.377, 0.3246], ["N", "2i", 0.1761, 0.728, 0.8033], ["H", "2i", 0.0396, 0.1142, 0.8753], ["H", "2i", 0.0319, 0.3678, 0.9258], ["H", "2i", 0.1066, 0.3646, 0.4241], ["H", "2i", 0.1707, 0.4475, 0.2759], ["H", "2i", 0.2796, 0.2612, 0.9433], ["H", "2i", 0.2452, 0.6133, 0.4687], ["H", "2i", 0.2216, 0.4249, 1.0005], ["H", "2i", 0.2652, 0.7591, 0.5396], ["H", "2i", 0.3704, 0.9425, 0.947], ["H", "2i", 0.2949, 0.8412, 0.233], ["H", "2i", 0.4465, 0.697, 0.8938], ["H", "2i", 0.4295, 0.1815, 0.3925], ["H", "2i", 0.4767, 0.6148, 0.5391], ["H", "2i", 0.4713, 0.068, 0.652], ["Sn", "2i", 0.2426, 0.51, 0.7349], ["C", "2i", 0.007, 0.1824, 0.2346], ["C", "2i", 0.0778, 1.0052, 0.8569], ["C", "2i", 0.0631, 0.04, 0.2093], ["C", "2i", 0.1425, 0.2321, 0.3012], ["C", "2i", 0.1861, 0.3738, 0.9257], ["C", "2i", 0.2594, 0.9116, 0.8955], ["C", "2i", 0.3037, 0.7731, 0.8662], ["C", "2i", 0.2534, 0.9506, 0.2513], ["C", "2i", 0.3187, 0.6396, 0.5473], ["C", "2i", 0.3269, 0.1421, 0.3413], ["C", "2i", 0.3826, 0.0013, 0.3162], ["Cl", "2i", 0.1834, 0.3011, 0.6366], ["Cl", "2i", 0.3861, 0.5661, 0.1752]], "relaxed_in": "r²SCAN+rVV10", "starting_structure": "a measured one from the Crystallography Open Database"}, "ground_state": {"method": "r²SCAN+rVV10", "program": "dft", "energy_above_hull_meV_per_atom": 163, "magnetic_order": "none"}, "notes_on_the_results": {"notes": ["By Löwdin's projections, Sn's valence shell holds 1.09 s and 1.66 p electrons, of which the p orbital along the axis of Vzz holds 0.68 electrons, and the two across it 0.49 each on average. These counts move charge from anions to cations, so they compare only between sites with like neighbours, and to about 0.03 electron. In our tests an imbalance of under 0.2 electron followed the gradient poorly. In a few test crystals an s electron was worth about +3.6 mm/s of shift, and a p electron −0.4.", "The remaining notes are on the crystal's structure and ground state.", "Its volume ends 6% smaller than in the measured structure from which it began. The calculation leaves out thermal and zero-point expansion."]}, "run_times": {"this_property": ["r²SCAN+rVV10 single point with electric field gradients (60 atoms, 60 k-points): 21 s on 16 vCPUs (AMD EPYC).", "r²SCAN+rVV10 single point (60 atoms, 60 k-points): 34 s on 16 vCPUs (AMD EPYC).", "Together these used 15 vCPU-minutes."]}}